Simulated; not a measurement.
{"formula": "BaTi2F11", "space_group": "Ima2", "property": "band gap", "method": {"name": "HSE06, without phonons or spin–orbit coupling", "program": "dft", "known_error": "We have no test on such magnets, and in our tests on 44 magnetic insulators of 3d metals HSE06 missed the measured gap by 0.7 eV on average."}, "notes": ["Coordinates of k are in the reciprocal axes of the conventional cell.", "The remaining notes are on the crystal's structure and ground state.", "r²SCAN can choose the wrong magnetic order, or give one to a crystal that really has none."], "caution": "The crystal's structure or ground state is in some doubt; see the notes after the results.", "structure": {"cell": {"a": 11.395, "b": 7.898, "c": 10.903}, "sites": [["Ba", "4a", 0, 0, 0], ["Ti", "4b", 0.25, 0.1777, 0.2811], ["Ti", "4b", 0.25, 0.6988, 0.2274], ["F", "4b", 0.25, 0.0557, 0.7336], ["F", "4b", 0.25, 0.5471, 0.0748], ["F", "4b", 0.25, 0.5482, 0.8175], ["F", "8c", 0.1368, 0.1653, 0.1614], ["F", "8c", 0.1373, 0.2421, 0.8878], ["F", "8c", 0.1363, 0.6698, 0.346], ["F", "8c", 0.1363, 0.6926, 0.6374]], "relaxed_in": "r²SCAN", "starting_structure": "a calculated one from the Alexandria database"}, "values": {"band_gap_eV": 3.13, "gap_type": "direct", "valence_top_at": "zone-boundary point k = (1, 0, 0)", "conduction_bottom_at": "zone-boundary point k = (1, 0, 0)", "least_direct_gap_eV": 3.13, "sizes_of_the_largest_moments_within_atomic_spheres_μB": {"F": 0.63}}, "ground_state": {"method": "r²SCAN", "program": "dft", "energy_above_hull_meV_per_atom": 84, "band_gap_eV": 1.39, "magnetic_order": "ferromagnetic", "kind_of_order_is_decided_in_this_method": false}, "notes_on_the_results": {"notes": ["Both edges belong to the minority spin.", "The remaining notes are on the crystal's structure and ground state.", "The magnetic order is undecided, since the lowest states are too close to rank with confidence."]}, "run_times": {"this_property": ["HSE06 single point with band energies (28 atoms, 3×3×3 k-mesh, bands at 5 k-points, spin-polarised): 1.9 min on 16 vCPUs (AMD EPYC)."]}}